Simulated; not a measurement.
{"formula": "MoSe2", "space_group": "P6_3/mmc", "property": "point defect", "of": {"defect": "W on Mo's site"}, "method": {"name": "HSE06 supercell at one k-point, with the atoms relaxed from where r²SCAN+rVV10 left them after a search in PBEsol, and corrected for its size, with r²SCAN+rVV10's changes of energy in a larger supercell of 114 atoms", "program": "VASP 6.6.1, with our DFT code for the band gap and the permittivities, and pydefect 0.10.1 for the correction", "known_error": "This sort of defect wasn't checked systematically, but donors' levels deeper than 0.1 eV were 0.3 eV from measured ones on average, and anion vacancies' 0.5 eV; those tests had no larger supercell and no relaxation in the hybrid."}, "notes": ["Charges from +2 to 0 were calculated, in a supercell of 54 atoms whose images lie 9.9 Å apart. There, at one mean-value k-point, away from Γ, VASP relaxed nine defect structures with PBEsol, and then, with r²SCAN+rVV10, the best at each charge that the defect held. A relaxation stops, often at its first step in the second functional, once it is predicted to gain under 4 meV more in the first or 8 meV in the second, and that gain is counted. One that runs out of steps may have up to 50 meV left. The size correction (after Kumagai and Oba) uses a static permittivity of 6.8 to 16.4 by axis.", "Only the nearest neighbours are listed, so longer bonds may be left out."], "caution": "Some of these results are doubtful; see the notes after them.", "structure": {"cell": {"a": 3.305, "c": 13.092}, "sites": [["Mo", "2c", "1/3", "2/3", 0.25], ["Se", "4f", "1/3", "2/3", 0.6234]], "relaxed_in": "r²SCAN+rVV10", "starting_structure": "a calculated one from the Materials Project"}, "values": {"host_band_gap_eV": 1.41, "stable_charges": [0], "further_charges_may_be_stable": true, "transition_levels": []}, "ground_state": {"method": "r²SCAN+rVV10", "program": "our DFT code", "energy_above_hull_meV_per_atom": 0, "magnetic_order": "none"}, "notes_on_the_results": {"notes": ["VASP then relaxed the perfect cell and one of the defect's structures in HSE06, on the same lattice but without dispersion forces. The perfect cell's atoms moved by up to 0.02 Å, which gained 0.18 eV, and the defect's structures were given the same moves beforehand. The valence-band top is the perfect cell's highest level, moved by r²SCAN's step from its k-point to the true top. The gap of 1.41 eV is HSE06's by our DFT code on r²SCAN's structure, plus the 0.02 eV by which relaxing widened it at the cell's k-point.", "With r²SCAN+rVV10, VASP also relaxed the states that are stable or nearly so in a larger supercell, of 114 atoms whose images lie 14.4 Å apart, and corrected them likewise. That changed their energies by −0.01 eV at 0. HSE06 wasn't run in that cell, and its energies at those charges are given the same changes.", "The defect is neutral at every Fermi level, with no level found in the gap. No positive state was found to be stable in the gap. No negative state was found to be stable in the gap.", "Counting from the valence-band top, the study from r²SCAN+rVV10's energies, in HSE06's gap of 1.39 eV on r²SCAN's structure, has no level in the gap.", "At a charge of 0, it has 6 Se at 2.51 Å, where Mo had 6 Se at 2.51 Å.", "The defect's own relaxation in HSE06 gained 0.00 eV at 0.", "Where W has a partly filled d or f shell, its levels are less sure, since its starting structures and spins are r²SCAN's, and a hybrid too can misplace such a shell. No run was made at a negative charge, since the search stops where PBEsol shows no level of the defect's own for more electrons, so such a state isn't ruled out.", "The remaining notes are on the crystal's structure and ground state.", "At its size, the gap in r²SCAN+rVV10 is typically 20 to 40% too narrow, by our tests, and can be under half the real one."]}, "run_times": {"this_property": ["Our DFT code, r²SCAN single point, 2 runs (6 atoms): 9 s (98 k-points) and 13 s (363 k-points) on 4 vCPUs (Intel Xeon).", "Our DFT code, r²SCAN single point with band energies, 3 runs (6 atoms): from 6 s (243 k-points, bands at 4 k-points) to 12 s (98 k-points, bands at 18 k-points) on 4 vCPUs, summing to 26 s.", "Our DFT code, HSE06 single point with band energies (6 atoms, 128 k-points, bands at 3 k-points): 28 s on 16 vCPUs (AMD EPYC).", "Our DFT code, r²SCAN DFPT Γ-point phonons, permittivity and Born charges with their ground state (6 atoms, 300 k-points, 300-point k-mesh for the density and further k-points of its own for the field's response): 25 s on 16 vCPUs (AMD EPYC).", "pydefect, finite-size charge corrections, 3 runs: 2 s each on 4 vCPUs (AMD EPYC), summing to 6 s.", "Its runs, timed or not, include those on the perfect crystal, and the semilocal search for the defect's structures."]}}